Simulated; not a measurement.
{"formula": "La3As2Se", "space_group": "P-3m1", "property": "electric field gradients and quadrupole couplings", "method": {"name": "r²SCAN+rVV10", "program": "dft", "known_error": "In our tests on 74 crystals, 83 quadrupole couplings of various elements lay typically 10% from the measured ones, and within 25% four times in five, though small ones can be far off."}, "notes": ["The gradients are for atoms at rest. Vzz is the tensor's principal value of largest size. A coupling is the size of eQVzz/h, for the isotope's tabulated quadrupole moment Q (Stone, IAEA, INDC(NDS)-0833, 2021). A site's number counts its element's sites in the structure's order."], "caution": "Some of these results are doubtful; see the notes after them.", "structure": {"cell": {"a": 4.344, "c": 10.655}, "sites": [["La", "1a", 0, 0, 0], ["La", "2d", "1/3", "2/3", 0.3259], ["As", "2d", "1/3", "2/3", 0.8311], ["Se", "1b", 0, 0, 0.5]], "relaxed_in": "r²SCAN+rVV10", "starting_structure": "a calculated one from the Open Quantum Materials Database"}, "values": {"sites": {"La1": {"Vzz_1e21_V_per_m2": -0.56, "asymmetry": 0.0, "isotope": "139La", "quadrupole_coupling_size_MHz": 2.8, "highest_NQR_line_MHz": 0.599}, "La2": {"Vzz_1e21_V_per_m2": 1.01, "asymmetry": 0.0, "isotope": "139La", "quadrupole_coupling_size_MHz": 5.04, "highest_NQR_line_MHz": 1.08}, "As": {"Vzz_1e21_V_per_m2": 1.09, "asymmetry": 0.0, "Vzz_axis": "along c", "isotope": "75As", "quadrupole_coupling_size_MHz": 8.18, "highest_NQR_line_MHz": 4.09}, "Se": {"Vzz_1e21_V_per_m2": -1.65, "asymmetry": 0.0}}}, "ground_state": {"method": "r²SCAN+rVV10", "program": "dft", "energy_above_hull_meV_per_atom": 8, "magnetic_order": "none"}, "notes_on_the_results": {"notes": ["By Löwdin's projections, As's p orbital along the axis of Vzz holds 1.32 electrons, and the two across it 1.32 each on average. These counts move charge from anions to cations, so they compare only between sites with like neighbours, and to about 0.03 electron. In our tests an imbalance of under 0.2 electron followed the gradient poorly.", "At La1, La2 and Se, a coarser mesh of k-points may change the gradient by up to a quarter, or by 0.04 × 10²¹ V/m² where it is small.", "The remaining notes are on the crystal's structure and ground state.", "The crystal lies 8 meV per atom above another structure of this formula, one from Alexandria in space group Immm."]}, "run_times": {"this_property": ["r²SCAN+rVV10 single point with electric field gradients, 2 runs (6 atoms): 8 s (1,125 k-points) and 16 s (2,888 k-points) on 16 vCPUs (AMD EPYC).", "r²SCAN+rVV10 single point (6 atoms, 576 k-points): 23 s on 4 vCPUs (AMD EPYC).", "Together these used 7.9 vCPU-minutes."]}}